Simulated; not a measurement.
{"formula": "SrPt4Sn", "space_group": "F-43m", "property": "electric field gradients and quadrupole couplings", "method": {"name": "r²SCAN", "program": "dft", "known_error": "These runs use's own PAW data, which differ from the ground state's."}, "notes": ["The gradients are for atoms at rest. Vzz is the tensor's principal value of largest size.", "Spin–orbit coupling is left out, which can move the gradients at and beside Pt and Sn. In our tests it moved some heavy elements' by next to nothing, and Bi's in Bi₂Se₃ by over half.", "We haven't compared a gradient at Pt with measurement, so the known error doesn't cover it."], "values": {"sites": {"Sr": {"Vzz_1e21_V_per_m2": 0.0}, "Pt": {"Vzz_1e21_V_per_m2": -28.4, "asymmetry": 0.0, "Vzz_axis": "along ⟨111⟩"}, "Sn": {"Vzz_1e21_V_per_m2": 0.0}}}, "structure": {"cell": {"a": 7.7}, "sites": [["Sr", "4a", 0, 0, 0], ["Pt", "16e", 0.6245, 0.6245, 0.6245], ["Sn", "4c", 0.25, 0.25, 0.25]], "relaxed_in": "r²SCAN", "starting_structure": "a calculated one from the Alexandria database"}, "ground_state": {"method": "r²SCAN", "program": "dft", "energy_above_hull_meV_per_atom": 132, "magnetic_order": "none"}, "notes_on_the_results": {"notes": ["Among the atoms of Pt, Vzz lies along 4 different directions.", "By Löwdin's projections in the DFT code, Pt's d orbitals hold 9.00 electrons, and dxy + dx²−y² − (dxz + dyz)/2 − dz² is +0.15, with z along the axis of Vzz. These counts move charge from anions to cations, so they compare only between sites with like neighbours, and to about 0.03 electron. A positive imbalance makes Vzz more positive, but uneven p orbitals, which aren't counted, often outweigh it.", "The gradient at Pt is what is left of large parts that cancel."]}, "run_times": {"this_property": ["r²SCAN single point with electric field gradients (6 atoms, 15×15×15 k-mesh): 27 s on 4 vCPUs (Intel Xeon).", "r²SCAN single point with electric field gradients on a coarser k-mesh as a check (6 atoms, 12×12×12 k-mesh): 27 s on 4 vCPUs (Intel Xeon).", "r²SCAN single point (6 atoms, 9×9×9 k-mesh): 10 s on 4 vCPUs (AMD EPYC).", "Together these used 4.3 vCPU-minutes."]}}